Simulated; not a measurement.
{"formula": "AuIrS2", "space_group": "R-3m", "property": "electric field gradients and quadrupole couplings", "method": {"name": "r²SCAN", "program": "dft", "known_error": "These runs use's own PAW data, which differ from the ground state's."}, "notes": ["The gradients are for atoms at rest. Vzz is the tensor's principal value of largest size. A coupling is the size of eQVzz/h, for the isotope's tabulated quadrupole moment Q (Stone, IAEA, INDC(NDS)-0833, 2021).", "Spin–orbit coupling is left out, which can move the gradients at and beside Au and Ir. In our tests it moved some heavy elements' by next to nothing, and Bi's in Bi₂Se₃ by over half.", "The remaining notes are on the crystal's structure and ground state.", "The gap in r²SCAN is typically 20 to 30% too narrow, by our tests."], "values": {"sites": {"Au": {"Vzz_1e21_V_per_m2": -49.3, "asymmetry": 0.0, "Vzz_axis": "along c (towards a neighbouring S)", "isotope": "197Au", "quadrupole_coupling_size_MHz": 652, "highest_NQR_line_MHz": 326}, "Ir": {"Vzz_1e21_V_per_m2": 14.5, "asymmetry": 0.0, "isotope": "191Ir", "quadrupole_coupling_size_MHz": 287, "highest_NQR_line_MHz": 144}, "S": {"Vzz_1e21_V_per_m2": 2.15, "asymmetry": 0.0, "isotope": "33S", "quadrupole_coupling_size_MHz": 3.61, "highest_NQR_line_MHz": 1.81}}}, "structure": {"cell": {"a": 3.581, "c": 20.761}, "sites": [["Au", "3a", 0, 0, 0], ["Ir", "3b", 0, 0, 0.5], ["S", "6c", 0, 0, 0.1109]], "relaxed_in": "r²SCAN", "starting_structure": "a guess, made by putting other elements into a known structure and scaling its cell"}, "ground_state": {"method": "r²SCAN", "program": "dft", "energy_above_hull_meV_per_atom": 0, "magnetic_order": "none"}, "notes_on_the_results": {"notes": ["By Löwdin's projections in the DFT code, Au's d orbitals hold 9.67 electrons, and dxy + dx²−y² − (dxz + dyz)/2 − dz² is +0.26, with z along the axis of Vzz. These counts move charge from anions to cations, so they compare only between sites with like neighbours, and to about 0.03 electron. A positive imbalance makes Vzz more positive, but uneven p orbitals, which aren't counted, often outweigh it.", "The gradient at Au is less sure than the known error says. Those of linear gold(I) were 11 to 38% too small, and those of square-planar gold(III) up to 1.9 mm/s off, most of all where the measured one is near zero.", "The gradient at Ir is less sure than the known error says.", "The remaining notes are on the crystal's structure and ground state.", "The crystal's relaxation began in space group P2_1/m with 8 atoms in the primitive cell, and ended within 0.03 Å of the higher symmetry of space group R-3m."]}, "run_times": {"this_property": ["r²SCAN single point with electric field gradients (4 atoms, 578 k-points): 7 s on 4 vCPUs (Intel Xeon).", "r²SCAN single point (4 atoms, 578 k-points): 11 s on 4 vCPUs (Intel Xeon).", "Together these used 72 vCPU-seconds."]}}